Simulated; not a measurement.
{"formula": "Ni2Cu", "space_group": "Immm", "property": "plasma frequency and Fermi velocity", "method": {"name": "r²SCAN", "program": "The DFT code and BoltzTraP2 26.3.1", "known_error": "In our tests on 28 metals, its plasma frequencies missed the measured ones by 13% in the median and were mostly too high, most of all in the magnets Fe and FeSn, at 1.7 and 2.6 times the measured."}, "notes": ["BoltzTraP2 interpolated the bands from 980 irreducible k-points. The sums over the Fermi surface are at 300 K, without spin–orbit coupling. The plasma frequency is Drude's, unscreened. All electrons are taken to have one mean free path λ, which isn't calculated. Correlations that make electrons heavier are left out.", "These are the figures of the magnetic order that is given, and can change much with that order.", "The remaining notes are on the crystal's structure and ground state.", "r²SCAN can give a metal moments that are too large, or that the real one lacks, and can choose the wrong order."], "caution": "The crystal's structure or ground state is in some doubt; see the notes after the results.", "structure": {"cell": {"a": 2.484, "b": 3.497, "c": 7.458}, "sites": [["Ni", "4i", 0, 0, 0.3312], ["Cu", "2a", 0, 0, 0]], "relaxed_in": "r²SCAN", "starting_structure": "a calculated one from the Alexandria database"}, "values": {"plasma_frequency_eV": 6.33, "rms_fermi_velocity_1e5_m_per_s": 3.82, "resistivity_times_mean_free_path_1e-16_ohm_m2": 6.65, "lowest_plasma_frequency_eV": 6.16, "highest_plasma_frequency_eV": 6.63, "resistivity_times_mean_free_path_along_best_axis_1e-16_ohm_m2": 5.6, "resistivity_times_mean_free_path_along_worst_axis_1e-16_ohm_m2": 7.78, "spin_polarisation_of_current_percent": 56}, "ground_state": {"method": "r²SCAN", "program": "dft", "energy_above_hull_meV_per_atom": 60, "magnetic_order": "ferromagnetic"}, "notes_on_the_results": {"notes": ["The plasma frequency is 6.63 eV along a, 6.18 along b and 6.16 along c, with a root mean square of 6.33.", "The resistivity times λ is 5.60 × 10⁻¹⁶ Ω m² along a, 6.93 along b and 7.78 along c, with a harmonic mean of 6.65.", "The mean plasma frequency is 5.58 eV for the majority spin and 2.97 eV for the minority spin, which add in squares. In these sums the two spins have 0.15 and 0.98 states per eV and atom, with root-mean-square velocities of 9.13 and 1.93 × 10⁵ m/s. With one relaxation time, the current's spin polarisation is 56%, in favour of the majority spin.", "The remaining notes are on the crystal's structure and ground state.", "Another structure of this formula, one from Alexandria in space group P-3m1, lies 23 meV per atom below the crystal."]}, "run_times": {"this_property": ["r²SCAN single point with band energies, 3 runs (3 atoms, 7,680 k-points, spin-polarised): from 11 s (bands at 408 k-points) to 12 s (bands at 980 k-points) on 16 vCPUs (AMD EPYC), summing to 34 s.", "BoltzTraP2, band interpolation and Boltzmann transport, 2 runs (3 atoms, 9 bands): 21 s (408 irreducible k-points) and 23 s (980 irreducible k-points) on 4 vCPUs (AMD EPYC).", "Together these used 12 vCPU-minutes."]}}